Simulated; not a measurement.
{"formula": "Sr2AlSbO6", "space_group": "Fm-3m", "property": "Mössbauer parameters", "of": {"nucleus": "121Sb"}, "method": {"name": "r²SCAN", "program": "dft", "known_error": "In our tests its isomer shifts missed 16 measured ones by 0.5 mm/s on average, and its quadrupole couplings missed 83 measured ones of various elements, three of them Sb's, by 10% in the median."}, "notes": ["The parameters are for atoms at rest.", "The isomer shift is against InSb, from the density at the nucleus by a straight line that is fitted to measured shifts. In our tests that line put InSb itself at +0.47 mm/s, and not at zero. How well it ranks similar crystals hasn't been tested.", "The values leave out spin–orbit coupling.", "The remaining notes are on the crystal's structure and ground state.", "The gap in r²SCAN is typically 20 to 30% too narrow, by our tests."], "structure": {"cell": {"a": 7.771}, "sites": [["Sr", "8c", 0.25, 0.25, 0.25], ["Al", "4a", 0, 0, 0], ["Sb", "4b", 0.5, 0.5, 0.5], ["O", "24e", 0.2464, 0, 0]], "relaxed_in": "r²SCAN", "starting_structure": "a calculated one from the Open Quantum Materials Database"}, "values": {"sites": {"Sb": {"isomer_shift_mm_per_s": 9.21, "quadrupole_coupling_mm_per_s": 0}}}, "ground_state": {"method": "r²SCAN", "program": "dft", "energy_above_hull_meV_per_atom": 0, "magnetic_order": "none"}, "notes_on_the_results": {"notes": ["By Löwdin's projections, Sb's valence shell holds 0.87 s and 1.78 p electrons. These counts move charge from anions to cations, so they compare only between sites with like neighbours, and to about 0.03 electron. In a few test crystals an s electron was worth about −19 mm/s of shift, and a p electron +1."]}, "run_times": {"this_property": ["r²SCAN single point with electric field gradients (10 atoms, 7×7×7 k-mesh): 3 s on 4 vCPUs (AMD EPYC).", "r²SCAN single point (10 atoms, 7×7×7 k-mesh): 5 s on 4 vCPUs (Intel Xeon).", "Together these used 32 vCPU-seconds."]}}